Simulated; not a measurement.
{"formula": "SrAg6Ge2", "space_group": "P4/mmm", "property": "relaxed structure and formation energy", "method": {"name": "r²SCAN", "program": "dft", "known_error": "On alloys and other crystals with few anions or none in our tests, it missed measured formation enthalpies by 0.05 eV per atom and volumes by 1.5% on average. Its competing phases and elements may have used any of our builds. Put on one zero, their energies agreed within 0.13 meV per atom in nine of ten, but about one magnetic run in fifty ended in another state."}, "notes": ["A learned potential took the relaxation's first steps, and DFT finished it. No distortion of lower symmetry was looked for, except any that an order of spins or orbitals brings, so the crystal may be unstable against one.", "The hull is built from a list of measured and predicted phases of these elements, in the same method. Most of those were relaxed by a learned potential and then loosely by DFT, which in a few left the potential's cell as it was.", "In our tests the cohesive energies of 22 transition metals missed by 0.4 eV per atom on average, and a compound carries its elements' errors in proportion.", "The states at the Fermi level are averaged over about 0.1 eV.", "A label such as Ag1 counts that element's sites, in the structure's order.", "The formation energy is relative to fcc Sr (ferromagnetic in r²SCAN, unlike the real metal; the moments lower that metal by about 8 meV per Sr atom), fcc Ag and diamond Ge.", "Our list of phases has no other structure of this formula, so none was compared."], "values": {"formation_energy_eV_per_atom": -0.172, "energy_above_hull_meV_per_atom": 29, "cohesive_energy_eV_per_atom": 3.15, "band_gap_eV": 0.0, "states_at_fermi_level_per_eV_per_atom": 0.29, "unenhanced_sommerfeld_coefficient_mJ_per_K2_per_mol_of_atoms": 0.68, "density_g_per_cm3": 8.23, "volume_Å3_per_atom": 19.74, "magnetic_order": "none", "dimensions_of_bonding": 3, "is_polar": false, "nearest_neighbours_Å": {"Ge–Ge": 2.49, "Ag–Ge": 2.64, "Ag–Ag": 2.86, "Sr–Ge": 3.4}, "neighbours": {"Sr": "8 Ge at 3.40 Å and 8 Ag at 3.47 Å", "Ag1": "12 Ag (8 at 2.86 and 4 at 3.16 Å) [distorted cuboctahedron]", "Ag2": "12 Ag (8 at 2.86 and 4 at 3.16 Å) and 2 Ge at 3.20 Å", "Ag3": "2 Ge at 2.64 Å, 8 Ag (4 at 2.86 and 4 at 3.16 Å) and 2 Sr at 3.47 Å", "Ge": "1 Ge at 2.49 Å, 5 Ag (4 at 2.64 and 1 at 3.20 Å) and 4 Sr at 3.40 Å"}, "lowest_mixture_of_other_formulas": [{"formula": "SrAg2Ge2", "space_group": "I4/mmm", "share_of_atoms": 0.556, "formation_energy_eV_per_atom": -0.362, "structure_is_from": "the Materials Project"}, {"formula": "Ag", "share_of_atoms": 0.444}], "energy_above_that_mixture_meV_per_atom": 29}, "structure": {"cell": {"a": 4.468, "c": 8.897}, "sites": [["Sr", "1a", 0, 0, 0], ["Ag", "1b", 0, 0, 0.5], ["Ag", "1d", 0.5, 0.5, 0.5], ["Ag", "4i", 0, 0.5, 0.2989], ["Ge", "2h", 0.5, 0.5, 0.14]], "relaxed_in": "r²SCAN", "before_relaxation": {"source": "a calculated one from the Alexandria database", "space_group": "P4/mmm", "cell": {"a": 4.535, "c": 8.904}, "sites": [["Sr", "1a", 0, 0, 0], ["Ag", "1b", 0, 0, 0.5], ["Ag", "1d", 0.5, 0.5, 0.5], ["Ag", "4i", 0, 0.5, 0.2964], ["Ge", "2h", 0.5, 0.5, 0.1413]]}}, "notes_on_the_results": {"notes": ["The relaxed crystal is itself among the listed phases, one from Alexandria.", "No lower state came from starting with parallel spins.", "Its electrons could fill whole bands, but these overlap the next by at least 1.86 eV."]}, "run_times": {"relaxation_and_ground_state": ["The learned potential PET-MAD, first guess at the structure, which DFT may not use (9 atoms): 14 s on 4 vCPUs (AMD EPYC).", "r²SCAN single point, 5 runs (9 atoms): from 8 s (64 k-points, spin-polarised) to 16 s (192 k-points, spin-polarised, light settings) on 4 vCPUs, summing to 58 s.", "r²SCAN relaxation (9 atoms, 216 k-points, 5 steps): 12 s on 4 vCPUs (AMD EPYC).", "r²SCAN single point with band energies (9 atoms, 294 k-points, bands at 126 k-points): 31 s on 4 vCPUs (Intel Xeon Platinum 8488C).", "Together these used 7.7 vCPU-minutes."]}}